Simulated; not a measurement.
{"series": "Crystals of M2(C10H19N2)2 (C10H19N2 is CC(C)(C)N=C1CCC(C)(C)[N-]1)", "what_changes": "the metal M, or the crystal's form", "about": "These values are gathered from the members' own records, and the series may have further members that aren't given here. A pair of members is compared in the methods that have both. The methods disagree on it if two put it in opposite orders, each by more than any stated margin, and it's otherwise too close to tell if one is within that margin. Signs are counted likewise. A percentage is null where the mean size is within the margin. Agreement between methods doesn't show that they're right.", "quantities": [{"quantity": "the static energy of sublimation, in kJ/mol", "methods_and_checks": ["Plane-wave PAW DFT in VASP 6.6.1, at 520 eV, without spin–orbit coupling. rev-vdW-DF2 relaxed the crystal, with its cell and in its starting symmetry unless a mode at Γ proved clearly unstable, and the free molecule. r²SCAN-D4, r²SCAN+rVV10 and, in all but the dearest crystals, PBE0-D4 are single points on those structures. The compound is taken to stay this crystal and to evaporate whole: melting, other crystal forms, the loss of a ligand and decomposition weren't calculated, so a value doesn't show that it can be sublimed. In a check against measurements, rev-vdW-DF2 met our marks for enthalpies and temperatures, but missed our mark for changes between like compounds. They're mostly halides, carbonyls, cyclopentadienyls and β-diketonates, with no amide or alkoxide. Some vibrations, single points and gases' shapes were redone after its first scores. On 69 measured crystals the enthalpy's mean error was 13% in rev-vdW-DF2, 13% in r²SCAN-D4, 19% in r²SCAN+rVV10 and 11% in PBE0-D4, with biases of +8%, +3%, +17% and +3%. Part of that is the measurements', as two of one compound differ by 13% on average, in the 39 that have several. In rev-vdW-DF2 the change between 92 like pairs was off by 14 kJ/mol (81% of its mean size), with the right sign in 40 of the 53 changes of 10 kJ/mol or more. On 29, the kelvins at which a measured pressure is reached were off by 8%, 12%, 8% and 12%, in that order of methods, and the pressures by a mean 1.0, 1.6, 1.0 and 1.7 powers of ten. For the 16 metal-organics, hypothetical packings included, log10 of the calculated pressure over the measured one averaged +1.2, +1.9, +0.1 and +2.4, and 9 M(acac)3's entropies of sublimation were 12 to 20% too high, which r²SCAN+rVV10's high enthalpies offset. Hypothetical packings were off by 24% in 25 enthalpies and 15% in 6 temperatures, in rev-vdW-DF2. The worst temperature, ZrBr4's, was off by -44%."], "members": [{"member": "Cu2(C10H19N2)2 in P2_1/c, COD 7108470", "note": "Free Cu2(C10H19N2)2 has 1 mode under 15 cm⁻¹ in size. Unless it's only a group's turning, such a mode swings too far in the harmonic model, and each may overstate the pressure two to four times.", "rev-vdW-DF2": 155.4, "r²SCAN-D4": 142.7, "r²SCAN+rVV10": 162.3, "PBE0-D4": 135.1}, {"member": "Ag2(C10H19N2)2 in P2_1/c, COD 4001843", "note": "Free Ag2(C10H19N2)2 has 1 mode under 15 cm⁻¹ in size. Unless it's only a group's turning, such a mode swings too far in the harmonic model, and each may overstate the pressure two to four times.", "rev-vdW-DF2": 159.6, "r²SCAN-D4": 148.7, "r²SCAN+rVV10": 169.0, "PBE0-D4": 141.2}], "agreement": {"margin": 2.0, "all methods": {"on_each_member's_sign": {"agree": 2, "disagree": 0}, "on_each_pair's_order": {"agree": 1, "disagree": 0}}, "r²SCAN-D4 against rev-vdW-DF2": {"on_each_member's_sign": {"agree": 2, "disagree": 0}, "on_each_pair's_order": {"agree": 1, "disagree": 0}, "mean_difference": -11.8, "mean_absolute_difference_as_percent_of_the_mean_size": 7.5, "mean_absolute_difference_in_changes_between_members_as_percent_of_their_mean_size": 42.9}, "r²SCAN+rVV10 against rev-vdW-DF2": {"on_each_member's_sign": {"agree": 2, "disagree": 0}, "on_each_pair's_order": {"agree": 1, "disagree": 0}, "mean_difference": 8.15, "mean_absolute_difference_as_percent_of_the_mean_size": 5.2, "mean_absolute_difference_in_changes_between_members_as_percent_of_their_mean_size": 59.5}, "PBE0-D4 against rev-vdW-DF2": {"on_each_member's_sign": {"agree": 2, "disagree": 0}, "on_each_pair's_order": {"agree": 1, "disagree": 0}, "mean_difference": -19.4, "mean_absolute_difference_as_percent_of_the_mean_size": 12.3, "mean_absolute_difference_in_changes_between_members_as_percent_of_their_mean_size": 45.2}}}, {"quantity": "the temperature at which the crystal's vapour pressure is 133 Pa, in K", "methods_and_checks": ["Plane-wave PAW DFT in VASP 6.6.1, at 520 eV, without spin–orbit coupling. rev-vdW-DF2 relaxed the crystal, with its cell and in its starting symmetry unless a mode at Γ proved clearly unstable, and the free molecule. r²SCAN-D4, r²SCAN+rVV10 and, in all but the dearest crystals, PBE0-D4 are single points on those structures. The compound is taken to stay this crystal and to evaporate whole: melting, other crystal forms, the loss of a ligand and decomposition weren't calculated, so a value doesn't show that it can be sublimed. Every method shares rev-vdW-DF2's harmonic vibrations. The crystal has no thermal expansion or disorder, which overstates the entropy of sublimation and the pressure. The gas is ideal, with one conformer and any mirror image. Above its melting point the real pressure is the liquid's, which is lower. In a check against measurements, rev-vdW-DF2 met our marks for enthalpies and temperatures, but missed our mark for changes between like compounds. They're mostly halides, carbonyls, cyclopentadienyls and β-diketonates, with no amide or alkoxide. Some vibrations, single points and gases' shapes were redone after its first scores. On 69 measured crystals the enthalpy's mean error was 13% in rev-vdW-DF2, 13% in r²SCAN-D4, 19% in r²SCAN+rVV10 and 11% in PBE0-D4, with biases of +8%, +3%, +17% and +3%. Part of that is the measurements', as two of one compound differ by 13% on average, in the 39 that have several. In rev-vdW-DF2 the change between 92 like pairs was off by 14 kJ/mol (81% of its mean size), with the right sign in 40 of the 53 changes of 10 kJ/mol or more. On 29, the kelvins at which a measured pressure is reached were off by 8%, 12%, 8% and 12%, in that order of methods, and the pressures by a mean 1.0, 1.6, 1.0 and 1.7 powers of ten. For the 16 metal-organics, hypothetical packings included, log10 of the calculated pressure over the measured one averaged +1.2, +1.9, +0.1 and +2.4, and 9 M(acac)3's entropies of sublimation were 12 to 20% too high, which r²SCAN+rVV10's high enthalpies offset. Hypothetical packings were off by 24% in 25 enthalpies and 15% in 6 temperatures, in rev-vdW-DF2. The worst temperature, ZrBr4's, was off by -44%."], "members": [{"member": "Cu2(C10H19N2)2 in P2_1/c, COD 7108470", "note": "Free Cu2(C10H19N2)2 has 1 mode under 15 cm⁻¹ in size. Unless it's only a group's turning, such a mode swings too far in the harmonic model, and each may overstate the pressure two to four times.", "rev-vdW-DF2": 521.0, "r²SCAN-D4": 477.0, "r²SCAN+rVV10": 545.0, "PBE0-D4": 450.0}, {"member": "Ag2(C10H19N2)2 in P2_1/c, COD 4001843", "note": "Free Ag2(C10H19N2)2 has 1 mode under 15 cm⁻¹ in size. Unless it's only a group's turning, such a mode swings too far in the harmonic model, and each may overstate the pressure two to four times.", "rev-vdW-DF2": 526.0, "r²SCAN-D4": 489.0, "r²SCAN+rVV10": 558.0, "PBE0-D4": 463.0}], "agreement": {"margin": 5.0, "all methods": {"on_each_member's_sign": {"agree": 2, "disagree": 0}, "on_each_pair's_order": {"agree": 0, "disagree": 0, "too_close_to_tell": 1}}, "r²SCAN-D4 against rev-vdW-DF2": {"on_each_member's_sign": {"agree": 2, "disagree": 0}, "on_each_pair's_order": {"agree": 0, "disagree": 0, "too_close_to_tell": 1}, "mean_difference": -40.5, "mean_absolute_difference_as_percent_of_the_mean_size": 7.7, "mean_absolute_difference_in_changes_between_members_as_percent_of_their_mean_size": null}, "r²SCAN+rVV10 against rev-vdW-DF2": {"on_each_member's_sign": {"agree": 2, "disagree": 0}, "on_each_pair's_order": {"agree": 0, "disagree": 0, "too_close_to_tell": 1}, "mean_difference": 28.0, "mean_absolute_difference_as_percent_of_the_mean_size": 5.3, "mean_absolute_difference_in_changes_between_members_as_percent_of_their_mean_size": null}, "PBE0-D4 against rev-vdW-DF2": {"on_each_member's_sign": {"agree": 2, "disagree": 0}, "on_each_pair's_order": {"agree": 0, "disagree": 0, "too_close_to_tell": 1}, "mean_difference": -67.0, "mean_absolute_difference_as_percent_of_the_mean_size": 12.8, "mean_absolute_difference_in_changes_between_members_as_percent_of_their_mean_size": null}}}]}